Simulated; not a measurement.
{"formula": "C30H34P2S2", "space_group": "P1", "property": "Bader charges", "method": {"name": "r²SCAN+rVV10, with Bader's analysis of the density", "program": "our DFT code", "known_error": "In our tests on over 100 crystals, our DFT code's and VASP's mean charges of an element differed by 0.01 e in the median, and by about 0.3 e at most, in perchlorates, where our DFT code's match a calculation with all the electrons."}, "notes": ["Sites are numbered by element in the order of the structure's list, and are given only where an element's atoms differ by 0.05 e or more.", "A Bader charge is not an oxidation state: in a salt it's usually smaller, and in an alloy it also counts how the atoms share the space.", "Our own script averages the atoms' charges, and gives any maximum of the density on a bond between two like atoms of a non-metal or metalloid to those atoms.", "The remaining notes are on the crystal's structure and ground state.", "In a crystal of molecules, the gap in r²SCAN+rVV10 was typically 35 to 45% narrower than by G₀W₀ in our tests."], "structure": {"cell": {"a": 7.33, "b": 8.339, "c": 11.232, "alpha": 79.09, "beta": 83.89, "gamma": 80.97}, "sites": [["C", "1a", 0, 0, 0], ["C", "1a", 0.0012, 0.1651, 0.9697], ["C", "1a", 0.0526, 0.8473, 0.827], ["C", "1a", 0.0882, 0.4206, 0.0334], ["C", "1a", 0.0968, 0.2382, 0.0513], ["C", "1a", 0.1818, 0.1266, 0.1411], ["C", "1a", 0.2825, 0.1664, 0.2324], ["C", "1a", 0.3769, 0.2573, 0.4265], ["C", "1a", 0.3962, 0.4593, 0.5572], ["C", "1a", 0.3997, 0.2941, 0.5459], ["C", "1a", 0.4151, 0.2683, 0.2111], ["C", "1a", 0.4228, 0.5007, 0.6674], ["C", "1a", 0.4251, 0.1717, 0.6497], ["C", "1a", 0.4509, 0.3782, 0.7689], ["C", "1a", 0.4502, 0.214, 0.7601], ["C", "1a", 0.466, 0.3211, 0.3195], ["C", "1a", 0.5107, 0.3191, 0.0893], ["C", "1a", 0.6069, 0.4351, 0.3066], ["C", "1a", 0.6952, 0.7658, 0.8653], ["C", "1a", 0.7565, 0.8543, 0.9429], ["C", "1a", 0.812, 0.7184, 0.7683], ["C", "1a", 0.8379, 0.0074, 0.3055], ["C", "1a", 0.8614, 0.0513, 0.4289], ["C", "1a", 0.8988, 0.7097, 0.2694], ["C", "1a", 0.9206, 0.2713, 0.8604], ["C", "1a", 0.9353, 0.8972, 0.9242], ["C", "1a", 0.961, 0.23, 0.5583], ["C", "1a", 0.9911, 0.7589, 0.7496], ["C", "1a", 0.9832, 0.8653, 0.2707], ["C", "1a", 0.9905, 0.1786, 0.4332], ["H", "1a", 0.0299, 0.3241, 0.7981], ["H", "1a", 0.0343, 0.3325, 0.5626], ["H", "1a", 0.0826, 0.7245, 0.6734], ["H", "1a", 0.0876, 0.8337, 0.3377], ["H", "1a", 0.1457, 0.4604, 0.1064], ["H", "1a", 0.1643, 0.4683, 0.948], ["H", "1a", 0.1914, 0.8808, 0.8117], ["H", "1a", 0.3698, 0.5556, 0.479], ["H", "1a", 0.4203, 0.6293, 0.6736], ["H", "1a", 0.4284, 0.0436, 0.6422], ["H", "1a", 0.4708, 0.2527, 0.0237], ["H", "1a", 0.4734, 0.4115, 0.8542], ["H", "1a", 0.4719, 0.1174, 0.839], ["H", "1a", 0.4792, 0.452, 0.0565], ["H", "1a", 0.5444, 0.5621, 0.2743], ["H", "1a", 0.5546, 0.7364, 0.8811], ["H", "1a", 0.6609, 0.2905, 0.0936], ["H", "1a", 0.6635, 0.4319, 0.3929], ["H", "1a", 0.6627, 0.892, 0.0172], ["H", "1a", 0.7201, 0.4056, 0.2392], ["H", "1a", 0.7009, 0.9693, 0.3099], ["H", "1a", 0.7255, 0.1027, 0.466], ["H", "1a", 0.7636, 0.6507, 0.7071], ["H", "1a", 0.7972, 0.731, 0.2016], ["H", "1a", 0.8131, 0.2668, 0.5797], ["H", "1a", 0.8243, 0.3759, 0.8853], ["H", "1a", 0.8268, 0.6733, 0.3585], ["H", "1a", 0.8367, 0.1181, 0.2352], ["H", "1a", 0.8478, 0.2022, 0.8124], ["H", "1a", 0.9044, 0.9389, 0.4934], ["H", "1a", 0.9585, 0.287, 0.3625], ["H", "1a", 0.9452, 0.4817, 0.0257], ["H", "1a", 1.0052, 0.6081, 0.2513], ["H", "1a", 1.0078, 0.1265, 0.6287], ["P", "1a", 0.13, 0.9238, 0.132], ["P", "1a", 0.2383, 0.11, 0.3967], ["S", "1a", 0.3309, 0.8828, 0.4704], ["S", "1a", 0.3398, 0.7549, 0.1057]], "relaxed_in": "r²SCAN+rVV10", "starting_structure": "a measured one from the Crystallography Open Database"}, "values": {"mean_charges_e": {"C": -0.15, "H": 0.04, "P": 2.53, "S": -1.03}, "charges_of_unlike_sites_e": {"C1": -0.66, "C2": -0.02, "C3": -0.04, "C4": -0.03, "C5": -0.03, "C6": -0.63, "C7": -0.62, "C8": -0.66, "C9": -0.05, "C10": -0.01, "C11": -0.01, "C12": -0.05, "C13": -0.05, "C14": -0.05, "C15": -0.05, "C16": -0.02, "C17": -0.02, "C18": -0.03, "C19": -0.05, "C20": -0.05, "C21": -0.05, "C22": 0.01, "C23": 0.02, "C24": -0.01, "C25": -0.02, "C26": 0.0, "C27": -0.03, "C28": -0.04, "C29": -0.59, "C30": -0.53, "H1": 0.05, "H2": 0.02, "H3": 0.06, "H4": 0.08, "H5": 0.05, "H6": 0.05, "H7": 0.05, "H8": 0.07, "H9": 0.05, "H10": 0.08, "H11": 0.03, "H12": 0.04, "H13": 0.05, "H14": 0.05, "H15": 0.08, "H16": 0.06, "H17": 0.02, "H18": 0.03, "H19": 0.07, "H20": 0.01, "H21": 0.04, "H22": 0.03, "H23": 0.04, "H24": 0.02, "H25": 0.03, "H26": 0.03, "H27": 0.02, "H28": -0.01, "H29": 0.05, "H30": 0.02, "H31": 0.03, "H32": 0.03, "H33": 0.02, "H34": 0.03, "P1": 2.57, "P2": 2.48}, "mean_basin_volumes_Å3": {"C": 10.6, "H": 6.8, "P": 7.3, "S": 36.6}}, "ground_state": {"method": "r²SCAN+rVV10", "program": "our DFT code", "energy_above_hull_meV_per_atom": 122, "magnetic_order": "none"}, "notes_on_the_results": {"notes": ["The basins leave out 4% of the cell, where the density is under 0.001 electrons per bohr³."]}, "run_times": {"this_property": ["Our DFT code, r²SCAN+rVV10 single point with Bader charges (68 atoms, 72 k-points): 65 s on 16 vCPUs (AMD EPYC)."]}}